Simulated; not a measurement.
{"fragment": "WO2Cl2", "formula": "WO2Cl2", "covered_by": "O*, 16 in the cell, or 12.9 a nm²", "face": "tetragonal WSi₂(112)", "about": "Part of a network of reactions for the thermal atomic layer deposition of WSi2 on itself. The slab was cut from the crystal at rev-vdW-DF2's lattice (a = 3.226, c = 7.858 Å), and is 8.4 Å thick, with its lowest 57% of atoms held and Si outermost. In rev-vdW-DF2 it had the lowest surface energy of 19 endings of 9 low-index faces that aren't polar, each in its smallest cell, at chemical potentials midway between those of the film's equilibria with its two neighbouring solids. In rev-vdW-DF2's tests of this slab with Cl, CO and an adatom, a finer k-mesh than the energies' moved an energy of adsorption by up to 0.005 eV (0.3%), a wider cell (where the site was the same) by 0.04 eV (2.4%), and more held layers by 0.09 eV (5.5%), where the percentages are of those energies' mean size. Its outer atoms shift off their symmetric places, in patterns that lie within 0.02 eV a cell of one another. The film is taken to be this form of the crystal, though it may grow in another, or be amorphous.", "method": "Plane-wave PAW DFT in our DFT code. rev-vdW-DF2 made the structures and vibrations, from starts that learned potentials proposed, and r²SCAN+rVV10, optB88-vdW and RPBE are single points on those structures. optB88-vdW is close kin to rev-vdW-DF2, so their agreement shows little. RPBE has no dispersion, so it binds large fragments too weakly, to the slab and to each other. A star marks what is adsorbed. Energies are electronic, with no zero-point energy unless they say so. PET-MAD ran with D3 dispersion. The slab is W24Si60, with its lowest 48 atoms held, in a cell of 1.24 nm² by 27.5 Å, with a dipole correction. Its k-mesh is 2×2 shifted for structures and 3×3 for energies, which are extrapolated from a Gaussian smearing of 0.2 eV. Each energy had a search for lower electronic states. rev-vdW-DF2's also tested for a magnet, and the other methods have spin only where it found one. In a bond or a structure the slab's atoms are marked (s) and the layer's (l), and z is from the slab's highest atom under the layer alone. Atoms count as bonded within 1.22 times the sum of their covalent radii plus 0.1 Å, and hollows of different stacking aren't told apart. Wavenumbers are with the slab held still, so by the reduced mass the stretch of a bond to one of its atoms is too low, by up to about half where that atom is much the lighter. The layer is held still too, so the stretch of a heavy atom's bond to one of its light atoms can be several times too low. The layer's copies are spectators, and whatever the equation names is added to them. Every structure has that same count, which stay whole on the slab but are arranged anew, and its energy is taken against the layer alone, as its own search arranged it, which needn't be the lowest way. What is added can squeeze the spectators into the rest of a small cell, which can cost more than on a wide face at this coverage. Only a metal atom that is added, bare or in a complex, may bond to spectators, and not if one of its ligands is their like. Any other bond to one counts as another species, and so as another step. Whether such a layer would form, or last at a process's temperature, isn't tested here.", "the_layer_alone_in_rev-vdW-DF2": {"copies_by_their_bonds": {"O to 2 Si": 12, "O to 2 Si and 1 W": 3, "O to 1 Si and 1 W": 1}, "copies_under_a_slab_atom": 3, "it_rebuilds_the_face": "It moves atoms of the slab by up to about 1.7 Å."}, "known_errors": ["Against 9 binding energies of H, O and small molecules on Ru, Rh and Ir, derived from measurements, the mean absolute error was 0.33 eV (29% of the mean size) in rev-vdW-DF2, 0.49 (43%) in r²SCAN+rVV10, 0.33 (29%) in optB88-vdW and 0.29 (25%) in RPBE. In rev-vdW-DF2, all of them were too strong. RPBE's error is mostly that of NH₃ and two alkanes, which it binds too weakly or not at all. In rev-vdW-DF2, 7 differences between them of over 0.2 eV (0.61 on average) were 25% off, and 100% had the right sign. So rev-vdW-DF2 missed our pass mark (0.2 eV and 25%, with differences under 50% off and 85% right in sign). Trends between faces are barely tested. No measured case had a halogen, a precursor or a large ligand, or was on Mo or a compound.", "In all 26 whole reactions that were checked against tabulated enthalpies (of metal halides, carbonyls and RuO₄), all four methods put the way from the gaseous precursor to the film too far uphill, by a mean 1.6 to 1.9 eV a molecule (47% to 57% of the mean size). Their spread doesn't show this error, and how it's shared among the steps is unknown.", "That check is of clean faces. Among spectators only two values were checked, water's binding among O on Ru and CO's barrier to burning among O on Rh (with 0.44 of a layer, against the measured 0.5), and the mean absolute error was 0.18 eV (20% of the mean size) in rev-vdW-DF2, 0.33 (37%) in r²SCAN+rVV10, 0.18 (21%) in optB88-vdW and 0.27 (30%) in RPBE. These are too few for a pass.", "A lower arrangement may exist. A fragment that is no step's reactant has seldom had such a start.", "Of 161 random states and tops on covered faces, a search twice as long from another seed found one lower by over 0.1 eV for 29 (18%), by 1.12 eV at most, and only a higher one for 25. It found one for 1 of the 2 that had none.", "In 14 random cases with no spin in the narrower cells, VASP's r²SCAN+rVV10 gave the saddles' heights over their two ends within 0.008 eV of this program's on average (1.0% of their mean size), and 0.04 eV at worst."], "search": "The learned potential PET-MAD relaxed 112 starts, and then 128 changes to the lowest. The starts brought the free molecule down onto the layer or into a hole in it, or took its poses from the clean face, so a lower form may lie behind a barrier. Some were set aside, as it bonded to a spectator (42 starts); one of the slab's atoms left its site (8 starts); it broke up (7 starts). Another learned potential relaxed the lowest again. DFT relaxed 5 of the proposed structures.", "reaction": "WO2Cl2(g) → WO2Cl2*", "its_energy_eV": {"covered": {"rev-vdW-DF2": -1.06, "r²SCAN+rVV10": -1.3, "optB88-vdW": -1.25, "RPBE": -0.11, "range": "1.19 eV, 128% of their mean size (0.24 eV without RPBE)", "signs": "agree"}, "clean": {"rev-vdW-DF2": -2.94, "r²SCAN+rVV10": -3.32, "optB88-vdW": -2.98, "RPBE": -1.45}}, "rise_from_the_clean_face_eV": {"rev-vdW-DF2": 1.88, "r²SCAN+rVV10": 2.03, "optB88-vdW": 1.72, "RPBE": 1.35, "range": "0.68 eV, 39% of their mean size (0.31 eV without RPBE)", "signs": "agree"}, "entrance": "PET-MAD pressed the molecule through the layer onto the slab and lifted it off in several ways, and DFT relaxed only the highest point of the lowest one or two, with the height of its centre held and springs that keep its bonds from stretching far, which can raise it. A point whose layer then moved by over 0.8 Å is passed over, so the easiest way in may be lower. It lay 3.0 Å from the slab, and at 4.23 eV against the free molecule in rev-vdW-DF2. It was still 1.4 Å above the layer there, so that energy probably comes from bending the molecule or rearranging the layer, which weren't told apart. It may be a real cost of getting ready to bind, or may be the search's.", "in_rev-vdW-DF2": {"bonded": "O to 1 Si", "bonded_on_the_clean_face": "W to 3 Si and 1 W; O to 1 Si (×2)", "bonds_to_the_slab_Å": {"O5–Si(s)": [1.79]}, "own_bonds_Å": {"W1–Cl2": 2.23, "W1–Cl3": 2.23, "W1–O4": 1.7, "W1–O5": 1.8}, "bader_charge_e": -0.23, "bader_charges_e": {"W1": 2.49, "Cl2": -0.4, "Cl3": -0.4, "O4": -0.76, "O5": -1.17}, "work_function_eV": {"the_layer_alone": 5.9, "with_it": 5.3}, "moment_of_the_cell_μB": 0.23, "to_the_nearest_spectators_Å": ["O5–O(l) 2.54", "O5–O(l) 2.57", "O5–O(l) 2.85"], "structure_Å": "W1 0.00 0.00 2.99; Cl2 -2.21 0.34 2.94; Cl3 1.07 1.93 3.31; O4 0.35 -1.02 4.31; O5 0.56 -0.78 1.48; Si(s) 1.34 -0.40 -0.09; O(l) 2.82 0.00 0.62; O(l) 0.38 1.01 -0.36; O(l) -0.46 -3.31 0.64"}, "notes": ["WO2Cl2* is bound differently on the clean face (W to 3 Si and 1 W; O to 1 Si (×2)), so the two faces' values are of unlike states."], "doubts": ["Some of these results are doubtful; see the notes after them."], "notes_on_the_results": {"doubts": ["WO2Cl2*, with the layer, moves an atom of the slab by about 1.69 Å, so it doesn't simply lie on the face as that was cut.", "In rev-vdW-DF2 2 of 5 starts of WO2Cl2* didn't stay as they were. The lowest of those bonded to a spectator, or changed or pushed off one, 0.21 eV below the given state, which may be short-lived.", "On PET-MAD 18 of 112 starts of WO2Cl2* broke up, so it may split where it reaches the slab, as most of those starts put it in a ready hole in the layer. Its state is only the lowest that stayed whole.", "On PET-MAD 13 of 112 starts of WO2Cl2* on the clean face broke up, so it may split as it lands. Its state is only the lowest that stayed whole."]}, "run_times": ["a search for a fragment's layers with the learned potential PET-MAD (113 atoms): 4,256 s on 16 vCPUs (AMD EPYC).", "anneals by molecular dynamics, and relaxations with a learned potential, and not DFT (100 atoms): 118 s on one shared H100.", "relaxations with a learned potential, and not DFT, 2 runs (100 to 105 atoms): 1 to 2 s each on one shared H100.", "rev-vdW-DF2 relaxation of a slab in our DFT code, 8 runs (100 to 105 atoms): 112 to 692 s each on 16 vCPUs (AMD EPYC, Intel Xeon).", "rev-vdW-DF2 single point on a slab in our DFT code, with a search for lower electronic states, 5 runs (100 to 105 atoms): 39 to 724 s each on 16 vCPUs (AMD EPYC, Intel Xeon).", "a search for a fragment's poses with the learned potential PET-MAD (89 atoms): 1,208 s on 16 vCPUs (AMD EPYC).", "a search for a fragment's poses among spectators with the learned potential PET-MAD (105 atoms): 1,379 s on 16 vCPUs (AMD EPYC).", "r²SCAN+rVV10 single point on a slab in our DFT code, with a search for lower electronic states, 2 runs (100 to 105 atoms): 160 to 245 s each on 16 vCPUs (AMD EPYC, Intel Xeon).", "optB88-vdW single point on a slab in our DFT code, with a search for lower electronic states, 2 runs (100 to 105 atoms): 50 to 200 s each on 16 vCPUs (AMD EPYC, Intel Xeon).", "RPBE single point on a slab in our DFT code, with a search for lower electronic states, 2 runs (100 to 105 atoms): 57 to 95 s each on 16 vCPUs (AMD EPYC, Intel Xeon).", "rev-vdW-DF2 force constants of an adsorbate by finite differences in our DFT code (105 atoms): 1,550 s on 16 vCPUs (Intel Xeon).", "r²SCAN+rVV10 single point on a slab in our DFT code, with a search for lower electronic states (105 atoms): 560 s on 32 vCPUs (Intel Xeon).", "optB88-vdW single point on a slab in our DFT code, with a search for lower electronic states (105 atoms): 167 s on 32 vCPUs (AMD EPYC).", "RPBE single point on a slab in our DFT code, with a search for lower electronic states (105 atoms): 198 s on 32 vCPUs (Intel Xeon).", "rev-vdW-DF2 relaxation with a molecule's height held in our DFT code, with the learned potential PET-MAD choosing the steps (105 atoms): 179 s on 16 vCPUs (Intel Xeon)."]}